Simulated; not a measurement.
{"subject": "Segregation of W in place of Sc to the Σ3 (112)[1-10] symmetric tilt boundary of Al3Sc (L12)", "series": ["Guests in place of Sc at the Σ3 (112)[1-10] symmetric tilt boundary of Al3Sc (L12), in which the guest changes", "W in place of Sc at the grain boundaries of Al3Sc (L12), in which the boundary changes"], "method": "Plane-wave PAW r²SCAN, at a cutoff of 330 eV, with no spin–orbit coupling, zero-point energy or entropy. The periodic cell has 240 sites and one guest for every 1.64 nm² of the boundary, 13.6 Å from its images. Its size is fixed, and its second boundary, whose atoms are held, is 12.8 Å away. The learned potential PET-MAD proposed forms at the boundary from 45 starts. r²SCAN relaxed 6 of those forms, mostly the likeliest to be lowest. The perfect crystal, in a cell of 108 sites, was searched likewise. Throughout, the perfect crystal included, the guest replaces one Sc atom. It may prefer another sort of site, which isn't compared here. A guest beside a vacancy wasn't tried, and a large one may lie lower there. Relaxations ran to 0.015 eV/Å, looser than the program's default, on 2 k-points with a Gaussian smearing of 0.25 eV. Each energy is a single point on 15 k-points, at a smearing of 0.15 eV, with a search for lower electronic states, extrapolated to no smearing. In those the program solves a few k-points and interpolates to the rest, which isn't its default, and the search's trials take a coarser mesh. The other cells' meshes are about as dense. The other methods are such single points on r²SCAN's lowest structures, scaled to their own volume of Al3Sc: PBEsol (330 eV, lengths × 0.9961) and RPBE (330 eV, lengths × 1.0128). Neighbours are an element's atoms up to 1.25 times as far as its nearest. A Bader charge is left out where the program warned that the basins are ill-defined. A segregation energy is a form's energy less that of the guest's lowest form in the perfect crystal, so a negative one means that the boundary binds it. Whether the guest would dissolve or precipitate isn't tested.", "known_errors": "In our tests on 6 cases in conducting compounds, twice the area moved the lowest segregation energy by 0.03 eV on average (3% of the mean size, and at most 0.05 eV), and the change in the work of separation by 0.02 eV on average (2% of the mean size, and at most 0.03 eV). Harder searches on other potentials found a form over 0.05 eV lower, in the bulk or at the boundary, in 1 of 20 random cases, and on the faces in 1 of 20. The wider cells were of NiAl, RuAl and TiN, the searches were in those, ZrN and TaN, and neither had a silicide or an antisite.", "lab_check": "Too few measurements could be compared to pass or fail our segregation energies in conducting compounds. Against the only one, a loosely measured free energy in NiAl, r²SCAN bound the guest too strongly, by 438% of the measured size.", "clean_boundary": {"method": "r²SCAN", "crystal": "L12", "sigma": 3, "disorientation_deg": 60.0, "energy_J_m2": 0.94, "excess_volume_A": 0.29, "roomiest_hole_radius_A": 2.17, "roomiest_hole_radius_in_the_bulk_A": 2.04, "repeat_in_coincidence_cells": 2, "found_by": "A search of 9,263 trials on interatomic potentials, ranked by the learned PET-MAD, varied the grains' slide, the boundary's number of atoms and its repeat, at the crystal's composition. r²SCAN relaxed the lowest candidates, and this is the lowest of those that ended soundly, or the simplest that ties with it. Another form lies within 3% of its energy."}, "in_the_perfect_crystal": [{"form": "in place of Sc", "r²SCAN": {"site_without_the_guest": {"neighbours": "12 Al at a mean 2.89 Å", "Voronoi_volume_A3": 17.1}, "guest_to_neighbours_A": {"Al": [2.84, 2.84, 2.84, 2.84, 2.84, 2.84, 2.84, 2.84, 2.84, 2.84, 2.84, 2.84]}, "guest_Voronoi_volume_A3": 16.2, "largest_move_of_the_host_A": 0.05, "guest_Bader_charge_e": -2.49}}], "at_the_boundary": [{"form": "in place of Sc, 2.0 Å from the plane (the tightest site)", "such_places_per_nm2": 2.44, "r²SCAN": {"site_without_the_guest": {"neighbours": "11 Al at a mean 2.84 Å", "Voronoi_volume_A3": 16.8}, "guest_to_neighbours_A": {"Al": [2.67, 2.69, 2.69, 2.72, 2.73, 2.76, 2.76, 2.81, 2.83, 2.87, 2.88]}, "guest_Voronoi_volume_A3": 15.5, "largest_move_of_the_host_A": 0.18, "guest_Bader_charge_e": -3.55, "segregation_energy_eV": -1.23}}, {"form": "in place of Sc, 3.5 Å from the plane", "such_places_per_nm2": 1.22, "r²SCAN": {"site_without_the_guest": {"neighbours": "12 Al at a mean 2.89 Å", "Voronoi_volume_A3": 17.1}, "guest_to_neighbours_A": {"Al": [2.75, 2.77, 2.78, 2.78, 2.82, 2.82, 2.84, 2.84, 2.88, 2.88, 2.94, 2.95]}, "guest_Voronoi_volume_A3": 16.1, "largest_move_of_the_host_A": 0.09, "guest_Bader_charge_e": -2.6, "segregation_energy_eV": -0.62}}, {"form": "in place of Sc, 2.8 Å from the plane", "such_places_per_nm2": 1.22, "r²SCAN": {"site_without_the_guest": {"neighbours": "11 Al at a mean 2.86 Å and 6 Sc at a mean 4.03 Å", "Voronoi_volume_A3": 17.3}, "guest_to_neighbours_A": {"Al": [2.68, 2.73, 2.73, 2.76, 2.76, 2.81, 2.81, 2.84, 2.85, 2.85, 2.86]}, "guest_Voronoi_volume_A3": 16.0, "largest_move_of_the_host_A": 0.16, "guest_Bader_charge_e": -3.06, "segregation_energy_eV": -0.6}}, {"form": "in place of Sc, 0.9 Å from the plane", "such_places_per_nm2": 2.44, "r²SCAN": {"site_without_the_guest": {"neighbours": "11 Al at a mean 3.00 Å and 1 Sc at a mean 3.05 Å", "Voronoi_volume_A3": 19.2}, "guest_off_that_site_A": 0.34, "guest_to_neighbours_A": {"Al": [2.68, 2.72, 2.73, 2.76, 2.77, 2.78, 2.79, 2.88, 3.15, 3.27], "Sc": [3.07]}, "guest_Voronoi_volume_A3": 17.8, "largest_move_of_the_host_A": 0.21, "guest_Bader_charge_e": -2.58, "segregation_energy_eV": -0.54}}, {"form": "in place of Sc, 2.8 Å from the plane", "such_places_per_nm2": 1.22, "r²SCAN": {"site_without_the_guest": {"neighbours": "12 Al at a mean 2.88 Å", "Voronoi_volume_A3": 16.8}, "guest_to_neighbours_A": {"Al": [2.69, 2.74, 2.74, 2.77, 2.77, 2.8, 2.8, 2.83, 2.83, 2.84, 2.84, 3.33]}, "guest_Voronoi_volume_A3": 15.8, "largest_move_of_the_host_A": 0.13, "guest_Bader_charge_e": -3.14, "segregation_energy_eV": -0.52}}, {"form": "in place of Sc, on the plane (the roomiest site)", "such_places_per_nm2": 1.22, "r²SCAN": {"site_without_the_guest": {"neighbours": "11 Al at a mean 3.10 Å and 3 Sc at a mean 3.22 Å", "Voronoi_volume_A3": 19.8}, "guest_off_that_site_A": 0.5, "guest_to_neighbours_A": {"Al": [2.63, 2.63, 2.74, 2.75, 2.75, 2.75, 2.79], "Sc": [3.1, 3.11, 3.81, 3.85]}, "guest_Voronoi_volume_A3": 18.4, "largest_move_of_the_host_A": 0.12, "guest_Bader_charge_e": -2.6, "segregation_energy_eV": -0.47}}], "lowest_form": {"segregation_energy_eV": {"r²SCAN": -1.23, "PBEsol": -1.17, "RPBE": -1.13}, "agreement": "The methods agree on the sign. In r²SCAN, PBEsol and RPBE the boundary binds the guest. They span 0.10 eV, or 8% of the largest."}, "cohesion": {"method": "The cell is parted at the weakest cut that was found for the clean boundary (others may be as weak) by 13 Å of vacuum, with a dipole correction, and relaxed. The change in the work of separation is the guest's energy on the faces less that in its lowest form at the boundary (Rice and Wang's measure), so a positive one strengthens it and a negative one embrittles it. This is ideal brittle parting, with no plasticity, and it matters only as far as the guest gathers there. r²SCAN relaxed 5 of the potential's forms on the faces.", "lab_check": "Too few measurements could be compared to pass or fail our changes to cohesion in conducting compounds. r²SCAN had the right sign for 0 of 2 guests that mechanical tests find to strengthen NiAl's boundaries, or for 2 of 2 with the guest left where the cut finds it. No other compound was checked.", "doubts": ["Some of these results are doubtful; see the notes after them."], "with_the_guest_in_its_lowest_form_on_or_just_under_either_face": {"form": "in place of Sc, 1.9 Å beneath the outermost plane of a face that ends in Al", "r²SCAN": {"site_without_the_guest": {"neighbours": "9 Al at a mean 2.86 Å and 1 Sc at a mean 3.01 Å", "Voronoi_volume_A3": 20.5}, "guest_off_that_site_A": 0.35, "guest_to_neighbours_A": {"Al": [2.62, 2.63, 2.69, 2.69, 2.7, 2.74, 2.79, 2.8, 2.85], "Sc": [2.91]}, "guest_Voronoi_volume_A3": 16.4, "largest_move_of_the_host_A": 0.45, "change_in_work_function_eV": -0.06, "segregation_energy_eV": -1.54}, "change_in_work_of_separation_eV_per_guest": {"r²SCAN": -0.31, "PBEsol": -0.29, "RPBE": -0.28}, "at_this_coverage": {"r²SCAN": {"J_m2": -0.03, "percent_of_the_clean_work": -1.3}}, "agreement": "The methods agree on the sign. In r²SCAN, PBEsol and RPBE it lowers the work of separation of the boundary. They span 0.03 eV, or 10% of the largest."}, "with_the_guest_left_where_that_cut_finds_it": {"form": "in place of Sc, 1.0 Å beneath the outermost plane of a face that ends in Al and Sc, though open to the vacuum", "r²SCAN": {"site_without_the_guest": {"neighbours": "7 Al at a mean 2.87 Å"}, "guest_off_that_site_A": 0.55, "guest_to_neighbours_A": {"Al": [2.52, 2.53, 2.64, 2.64, 2.64, 2.71, 2.71]}, "largest_move_of_the_host_A": 0.22, "guest_Bader_charge_e": -3.7, "change_in_work_function_eV": 0.13, "segregation_energy_eV": -0.28}, "change_in_work_of_separation_eV_per_guest": {"r²SCAN": 0.96, "PBEsol": 0.92, "RPBE": 0.83}, "at_this_coverage": {"r²SCAN": {"J_m2": 0.09, "percent_of_the_clean_work": 3.9}}, "agreement": "The methods agree on the sign. In r²SCAN, PBEsol and RPBE it raises the work of this parting, which isn't the easiest. They span 0.13 eV, or 14% of the largest."}, "notes_on_the_results": {"doubts": ["In r²SCAN, on the faces, the cell without the guest is magnetic, which may be an artefact."]}}, "structure": {"about": "The lowest form at the boundary, relaxed in r²SCAN, in Å, from the guest outwards. The boundary is normal to z.", "cell": [[11.559, 7.078, 0.0], [-11.559, 7.078, 0.0], [0.0, 0.0, 25.61]], "atoms": "W 0.00 0.00 0.00; Al -1.40 0.01 -2.28; Al 1.46 0.02 -2.26; Al 0.01 -2.32 -1.37; Al -1.42 0.29 2.30; Al 1.36 0.24 2.35; Al 1.35 2.40 -0.26; Al -1.41 2.37 -0.20; Al 1.32 -2.21 1.12; Al -2.83 0.00 0.10; Al 2.86 0.11 0.16; Al -1.40 -2.25 1.13; Sc 0.02 2.38 -2.99; Sc -0.03 2.69 2.90; Sc 2.91 -2.32 -1.37; Sc -2.86 -2.35 -1.44; Sc 2.96 2.67 2.23; Al -1.45 -2.05 3.86; Al 1.52 -2.11 3.82; Al 0.02 0.32 4.73; Al -1.41 -2.34 -3.90; Al 1.47 -2.33 -3.89; Al 0.03 0.03 -4.77; Al -2.87 2.36 -3.01; Al 1.39 -4.58 -0.36; Al 2.91 2.38 -3.00; Al -1.43 -4.61 -0.22; Al -4.23 0.28 2.35; Al -4.31 0.00 -2.30; Al 0.01 4.70 -1.34; Al -2.85 2.77 2.85; Al 4.33 0.03 -2.29; Al -4.26 2.43 -0.26; Al -4.26 -2.29 1.14; Al 4.39 0.18 2.42; Al 4.39 2.47 -0.37; Al -1.43 4.76 1.14; Al 4.47 -2.24 1.14; Al 1.36 4.81 1.16; Sc -0.05 -4.39 2.86; Sc 0.02 -4.68 -2.98; Sc -2.86 0.02 -4.76; Sc -2.84 0.34 4.76; Sc 2.89 0.29 4.76; Sc 2.90 0.04 -4.78; Sc -2.85 4.71 -1.42; Sc 2.90 4.73 -1.34; Sc 2.91 -4.42 2.16; Sc -5.75 0.06 0.07; Sc 5.79 0.06 0.07; Al -2.86 -4.32 2.89; Al -4.27 -2.05 3.89; Al 4.30 -2.13 3.85; Al -1.42 2.40 -5.54; Al 1.47 2.41 -5.54; Al 1.49 2.68 5.45; Al -4.32 -2.34 -3.91; Al -1.41 2.69 5.50; Al 2.91 -4.68 -3.02; Al -2.87 -4.71 -3.01; Al -1.41 4.73 -3.90; Al 4.35 -2.33 -3.90; Al 1.47 4.74 -3.89; Al -5.75 -2.35 -1.38; Al 5.82 -2.34 -1.39; Al 1.54 4.96 3.87; Al -1.45 5.03 3.89; Sc 0.03 -2.06 6.37; Sc 0.03 -2.32 -6.41; Sc -5.75 2.39 -3.00; Sc -5.69 2.67 2.89; Sc 5.80 2.39 -2.99; Sc 0.03 -7.03 0.07; Sc 5.88 2.67 2.88; Al 1.50 -4.39 5.41; Al -1.42 -4.38 5.48; Al -2.86 -2.06 6.37; Al 2.91 -2.08 6.36; Al -1.42 0.29 7.24; Al -1.42 -4.68 -5.54; Al 1.47 0.28 7.23; Al 1.47 -4.67 -5.54; Al -2.87 -2.33 -6.41; Al 2.91 -2.30 -6.41; Al -4.31 2.39 -5.54; Al -1.42 0.00 -7.29; Al 4.33 2.67 5.43; Al 4.35 2.40 -5.54; Al -5.73 0.32 4.77; Al -4.30 2.68 5.49; Al -5.76 0.04 -4.78; Al 1.49 0.01 -7.35; Al 5.79 0.04 -4.78; Al -7.08 -2.24 1.14; Al 5.80 0.32 4.76; Al -7.16 0.20 2.43; Al -7.21 0.02 -2.29; Al -7.15 2.48 -0.39; Al 7.24 -0.01 -2.30; Al 7.28 2.44 -0.28; Al 7.31 0.27 2.37; Al 7.27 -2.30 1.14; Sc 0.03 4.76 -6.41; Sc 0.03 5.02 6.38; Al 4.34 -4.40 5.44; Al -4.31 -4.39 5.49; Al 0.02 -6.74 4.76; Al 0.01 2.37 -8.03; Al -4.31 0.28 7.24; Al 0.03 2.64 8.01; Al 4.35 0.27 7.23; Al -7.24 -2.13 3.85; Al -4.31 -0.01 -7.30; Al -2.86 4.75 -6.41; Al 2.91 4.77 -6.41; Al 0.03 -7.04 -4.78; Al 7.29 -2.05 3.88; Al -7.21 -2.33 -3.89; Al 4.33 0.01 -7.35; Al 7.24 -2.35 -3.90; Al -2.86 5.01 6.38; Al 2.92 4.99 6.38; Al -8.64 0.13 0.17; Al 8.69 0.02 0.11; Sc -2.87 2.36 -7.99; Sc 2.91 2.41 -7.99; Sc -5.76 -2.07 6.38; Sc 5.80 -2.07 6.38; Sc 2.92 2.64 8.00; Sc -2.86 2.66 8.02; Sc -5.77 -2.33 -6.41; Sc 5.80 -2.33 -6.41; Al 0.03 -4.43 8.01; Al -1.41 -2.06 8.88; Al 1.47 -2.07 8.89; Al 0.01 -4.71 -8.02; Al -1.46 -2.33 -8.91; Al 1.52 -2.25 -8.95; Al -7.20 2.41 -5.54; Al 7.25 2.40 -5.54; Sc -2.86 -4.42 8.02; Sc 2.91 -4.44 7.99; Sc 2.91 -4.67 -7.99; Sc -2.87 -4.72 -7.99; Sc 0.02 0.28 9.78; Sc -8.65 0.04 -4.79; Sc -8.64 0.29 4.80; Sc -0.04 0.01 -9.91; Sc 8.69 0.02 -4.77; Sc 8.69 0.33 4.80; Al -4.31 -2.06 8.88; Al 4.35 -2.07 8.89; Al -5.74 2.37 -8.03; Al -4.27 -2.33 -8.91; Al 4.30 -2.25 -8.95; Al 5.81 2.36 -8.02; Al -2.86 0.30 9.77; Al 2.91 0.27 9.77; Al -1.46 4.74 -8.91; Al -5.76 2.64 8.01; Al -7.20 0.27 7.25; Al 5.80 2.64 8.01; Al 7.25 0.28 7.25; Al 1.52 4.83 -8.95; Al 7.25 -0.01 -7.29; Al -1.41 5.02 8.89; Al -7.22 0.01 -7.35; Al -2.87 -0.08 -9.91; Al 1.48 5.01 8.90; Al -10.08 0.02 -2.29; Al 10.08 0.27 2.37; Al 10.15 -0.01 -2.30; Al -10.12 0.19 2.44; Al 1.43 2.50 -10.36; Al -1.48 2.41 -10.42; Al -1.41 2.67 10.50; Al 1.48 2.64 10.51; Sc 2.91 0.05 -10.65; Sc -5.75 0.28 9.79; Sc 5.81 0.28 9.79; Al 1.43 -4.58 -10.36; Sc -5.69 0.01 -9.91; Al -1.41 -4.41 10.50; Al 1.48 -4.43 10.50; Al -4.25 2.41 -10.42; Al -1.48 -4.66 -10.42; Sc 5.87 0.01 -9.91; Al 4.40 2.50 -10.36; Al 0.01 -2.07 11.41; Al -7.20 -2.08 8.90; Al 7.24 -2.06 8.88; Al -4.31 2.67 10.50; Al 4.35 2.64 10.51; Al -7.26 -2.25 -8.95; Al 7.29 -2.33 -8.91; Sc -2.86 -2.06 11.36; Sc 0.02 -6.80 9.79; Al 1.35 -2.15 -11.67; Al -1.44 -2.10 -11.67; Sc 2.91 -2.09 11.43; Al -4.31 -4.41 10.50; Al -10.09 0.28 7.25; Al 0.01 5.01 11.41; Al 10.14 0.28 7.25; Al -10.07 0.01 -7.36; Al 1.42 0.19 12.40; Al 10.14 -0.01 -7.29; Al -1.45 0.22 12.51; Al -4.29 -2.10 -11.67; Al 4.48 -2.15 -11.67; Al 1.35 4.93 -11.67; Sc -2.87 5.01 11.36; Al -1.44 4.97 -11.67; Sc 2.91 4.98 11.44; Al -7.16 2.50 -10.36; Al -5.74 -2.07 11.41; Al 7.31 2.41 -10.42; Al 5.82 -2.07 11.41; Sc 0.03 2.61 -12.73; Al -7.21 2.65 10.50; Al -8.64 0.27 9.78; Al 8.69 0.30 9.78; Al 4.41 0.19 12.40; Al 8.69 -0.08 -9.91; Al 2.91 2.53 -12.63; Al -4.29 0.22 12.51; Al -2.87 2.64 -12.69; Sc 0.03 -4.47 -12.73; Sc -8.65 0.05 -10.65; Al 2.91 -4.54 -12.63; Al -2.87 -4.44 -12.69; Al -7.08 -2.15 -11.67; Al 7.26 -2.10 -11.67; Sc -5.76 2.61 -12.73; Sc 5.80 2.61 -12.73; Al -7.15 0.19 12.40; Al 7.27 0.22 12.51; Sc 11.52 0.01 -9.91; Al -10.14 0.19 12.40; Al 10.11 0.22 12.51"}, "run_times": ["relaxations with the learned potential PET-MAD, which propose the guest's sites, 3 runs (108 to 240 atoms): 73 to 281 s each on 16 vCPUs (AMD EPYC).", "r²SCAN relaxation, 10 runs (108 to 240 atoms): 29 to 501 s each on 8 vCPUs (AMD EPYC, Intel Xeon).", "r²SCAN single point, with a search for lower electronic states, in the DFT code, 2 runs (108 atoms): 216 to 308 s each on 8 vCPUs (AMD EPYC).", "PBEsol stresses of the perfect crystal, for its lattice, in the DFT code (4 atoms): 5 s on 16 vCPUs (AMD EPYC).", "PBEsol single point, with a search for lower electronic states, in the DFT code, 2 runs (108 atoms): 117 to 139 s each on 8 vCPUs (AMD EPYC).", "RPBE stresses of the perfect crystal, for its lattice, in the DFT code (4 atoms): 5 s on 16 vCPUs (AMD EPYC).", "RPBE single point, with a search for lower electronic states, in the DFT code, 2 runs (108 atoms): 106 to 137 s each on 8 vCPUs (AMD EPYC).", "r²SCAN single point, with a search for lower electronic states, in the DFT code, 3 runs (240 atoms): 43 to 99 s each on one H100.", "r²SCAN single point, with a search for lower electronic states, in the DFT code, 6 runs (240 atoms): 896 to 3,119 s each on 16 vCPUs (AMD EPYC, Intel Xeon).", "PBEsol single point, with a search for lower electronic states, in the DFT code, 2 runs (240 atoms): 397 to 413 s each on 16 vCPUs (AMD EPYC, Intel Xeon).", "RPBE single point, with a search for lower electronic states, in the DFT code, 2 runs (240 atoms): 482 to 1,005 s each on 16 vCPUs (AMD EPYC, Intel Xeon).", "r²SCAN relaxation, in which at least one calculation stopped for want of memory, 10 runs: 549 to 1,880 s each on 8 vCPUs (AMD EPYC, Intel Xeon).", "r²SCAN relaxation (240 atoms): 22 s on one H200.", "r²SCAN relaxation, 3 runs (240 atoms): 336 to 734 s each on 16 vCPUs (AMD EPYC, Intel Xeon).", "r²SCAN relaxation, 6 runs (240 atoms): 26 to 49 s each on one H100.", "r²SCAN single point, with a search for lower electronic states, in the DFT code (240 atoms): 100 s on one H200.", "PBEsol single point, with a search for lower electronic states, in the DFT code, 3 runs (240 atoms): 35 to 61 s each on one H100.", "RPBE single point, with a search for lower electronic states, in the DFT code, 3 runs (240 atoms): 39 to 46 s each on one H100."]}